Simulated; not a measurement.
{"formula": "Fr4OsO6", "space_group": "R-3c", "property": "electric field gradients and quadrupole couplings", "method": {"name": "r²SCAN", "program": "dft", "known_error": "These runs use's own PAW data, which differ from the ground state's."}, "notes": ["The gradients are for atoms at rest. Vzz is the tensor's principal value of largest size. A coupling is the size of eQVzz/h, for the isotope's tabulated quadrupole moment Q (Stone, IAEA, INDC(NDS)-0833, 2021). A site's number counts its element's sites in the structure's order.", "Spin–orbit coupling is left out, which can move the gradients at and beside Os. In our tests it moved some heavy elements' by next to nothing, and Bi's in Bi₂Se₃ by over half.", "We haven't compared a gradient at Fr1, Fr2 and Os with measurement, so the known error doesn't cover it.", "The remaining notes are on the crystal's structure and ground state.", "Nearly all the compounds of Fr from which the hull is built are copies of like elements' compounds, so a missing competing phase is likelier than usual.", "The gap in r²SCAN is typically 20 to 30% too narrow, by our tests.", "With spin–orbit coupling a gap in r²SCAN is usually too narrow, so it needn't be nearer the real one than the gap without."], "structure": {"cell": {"a": 11.198, "c": 14.56}, "sites": [["Fr", "6a", 0, 0, 0.25], ["Fr", "18e", 0.3621, 0, 0.25], ["Os", "6b", 0, 0, 0], ["O", "36f", 0.0106, 0.1408, 0.4261]], "relaxed_in": "r²SCAN", "starting_structure": "a guess, made by putting other elements into another crystal's structure, with its cell estimated from like compounds, by learned potentials and a fit to DFT's volumes"}, "values": {"sites": {"Fr1": {"Vzz_1e21_V_per_m2": -70.1, "asymmetry": 0.0}, "Fr2": {"Vzz_1e21_V_per_m2": -36.5, "asymmetry": 0.3}, "Os": {"Vzz_1e21_V_per_m2": -2.19, "asymmetry": 0.0, "Vzz_axis": "along c", "isotope": "189Os", "quadrupole_coupling_size_MHz": 45.6, "highest_NQR_line_MHz": 22.8}, "O": {"Vzz_1e21_V_per_m2": 2.52, "asymmetry": 0.06, "isotope": "17O", "quadrupole_coupling_size_MHz": 1.56, "highest_NQR_line_MHz": 0.468}}}, "ground_state": {"method": "r²SCAN", "program": "dft", "energy_above_hull_meV_per_atom": 0, "magnetic_order": "none"}, "notes_on_the_results": {"notes": ["By Löwdin's projections in the DFT code, Os's d orbitals hold 5.41 electrons, and dxy + dx²−y² − (dxz + dyz)/2 − dz² is −0.02, with z along the axis of Vzz. These counts move charge from anions to cations, so they compare only between sites with like neighbours, and to about 0.03 electron. A positive imbalance makes Vzz more positive, but uneven p orbitals, which aren't counted, often outweigh it."]}, "run_times": {"this_property": ["r²SCAN single point with electric field gradients (22 atoms, 108 k-points): 59 s on 4 vCPUs (Intel Xeon).", "r²SCAN single point (22 atoms, 108 k-points): 25 s on 16 vCPUs (Intel Xeon).", "Together these used 11 vCPU-minutes."]}}